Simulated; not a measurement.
{"formula": "Y2Ag2TeSe3", "space_group": "Cm", "property": "effective masses", "method": {"name": "r²SCAN+rVV10 without spin–orbit coupling or phonons, as the bare bands' conductivity masses, averaged over each edge's carriers at 300 K", "program": "The DFT code and BoltzTraP2 26.3.1", "known_error": "In our tests against HSE06 with spin–orbit coupling, r²SCAN's mean masses were 8% off for the electrons of 12 semiconductors and 13% off for the holes of nine, which were mostly too light."}, "notes": ["A carrier's mass is the harmonic mean over directions.", "The distance to the next band is the least at one k-point, among the states within 0.1 eV of the edge.", "Spin–orbit coupling on its heavy atoms can change the masses markedly.", "The remaining notes are on the crystal's structure and ground state.", "r²SCAN+rVV10 puts Cu's and Ag's filled d levels too high, so such a compound's gap is typically 0.6 to 1.1 eV too narrow, and can close."], "structure": {"cell": {"a": 9.904, "b": 9.467, "c": 4.334, "beta": 90.99}, "sites": [["Ag", "4b", 0, 0.2491, 0], ["Y", "2a", 0.2572, 0, 0.236], ["Y", "2a", 0.7337, 0, 0.8144], ["Te", "2a", 0.9522, 0, 0.3224], ["Se", "2a", 0.5438, 0, 0.2957], ["Se", "4b", 0.2483, 0.2007, 0.7461]], "relaxed_in": "r²SCAN+rVV10", "starting_structure": "a calculated one from the Open Quantum Materials Database"}, "values": {"electron_mass_mₑ": 0.49, "electron_masses_by_direction_mₑ": {"at 9° from c": 0.36, "at 9° from the normal to the bc plane": 0.43, "along b": 0.99}, "electron_density_of_states_mass_mₑ": 0.5, "effective_density_of_conduction_states_at_300_K_per_cm3": 8.8e+18, "conduction_bottom_at": "Γ", "distance_to_the_next_conduction_band_eV": 0.32, "hole_mass_mₑ": 0.49, "hole_masses_by_direction_mₑ": {"at 17° from the normal to the bc plane": 0.43, "along b": 0.5, "at 17° from c": 0.56}, "hole_density_of_states_mass_mₑ": 0.47, "effective_density_of_valence_states_at_300_K_per_cm3": 8.1e+18, "valence_top_at": "Γ", "distance_to_the_next_valence_band_eV": 0.46}, "ground_state": {"method": "r²SCAN+rVV10", "program": "dft", "energy_above_hull_meV_per_atom": 65, "magnetic_order": "none"}, "run_times": {"this_property": ["r²SCAN+rVV10 single point with band energies (8 atoms, 48 k-points, bands at 76 k-points): 23 s on 4 vCPUs (AMD EPYC).", "r²SCAN+rVV10 single point with band energies, 4 runs (8 atoms, 48 k-points): from 12 s (bands at 259 k-points) to 21 s (bands at 320 k-points) on 16 vCPUs (AMD EPYC), summing to 68 s.", "BoltzTraP2, band interpolation and Boltzmann transport (8 atoms, 3 bands, 603 irreducible k-points): 5 s on 4 vCPUs (Intel Xeon).", "Together these used 20 vCPU-minutes."]}}